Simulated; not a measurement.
{"series": "H replaced by F, on Ge(100)-(2×1), with one H on each dimer atom", "what_changes": "the coverage", "about": "These values are gathered from the members' own records, and the series may have further members that aren't given here. A pair of members is compared in the methods that have both. The methods disagree on it if two put it in opposite orders, each by more than any stated margin, and it's otherwise too close to tell if one is within that margin. Signs are counted likewise. A percentage is null where the mean size is within the margin. Agreement between methods doesn't show that they're right.", "quantities": [{"quantity": "the mean energy of H(surface) + HF(g) → F(surface) + H₂(g), in eV", "methods_and_checks": ["r²SCAN+rVV10, on the lowest structures that a search on learned potentials and DFT's relaxations found. A mean or a change counts from the starting surface. RPBE, rev-vdW-DF2 and HSE06 are single points on the r²SCAN+rVV10 structures and lattice, and of those only rev-vdW-DF2 has dispersion. The cell keeps the untreated lattice, so a modified layer can be strained. Energies have no zero-point, thermal or spin–orbit terms, and none is a barrier. Against measurements, r²SCAN+rVV10 overbound atoms on metals by a mean 12% of their bonds (28% for halogens), where RPBE erred by 5%, and its shifts of levels were off by 38%. Both missed our marks. No binding energy was checked on a semiconductor."], "members": [{"member": "0.8 per nm², or 1/8 for each (1×1) cell of the unreconstructed face", "note": "The added atoms lie on the surface, and break none of its back bonds.", "r²SCAN+rVV10": -0.39, "RPBE": -0.27, "rev-vdW-DF2": -0.38, "HSE06": -0.2}, {"member": "1.6 per nm², or 1/4 for each (1×1) cell of the unreconstructed face", "note": "The added atoms lie on the surface, and break none of its back bonds.", "r²SCAN+rVV10": -0.39, "RPBE": -0.29, "rev-vdW-DF2": -0.39, "HSE06": -0.2}, {"member": "3.1 per nm², or 1/2 for each (1×1) cell of the unreconstructed face", "note": "The added atoms lie on the surface, and break none of its back bonds.", "r²SCAN+rVV10": -0.36, "RPBE": -0.28, "rev-vdW-DF2": -0.37, "HSE06": -0.17}, {"member": "4.7 per nm², or 3/4 for each (1×1) cell of the unreconstructed face", "note": "The added atoms lie on the surface, and break none of its back bonds.", "r²SCAN+rVV10": -0.31, "RPBE": -0.23, "rev-vdW-DF2": -0.32, "HSE06": -0.12}, {"member": "6.3 per nm², or 1 for each (1×1) cell of the unreconstructed face", "note": "The added atoms lie on the surface, and break none of its back bonds.", "r²SCAN+rVV10": -0.28, "RPBE": -0.2, "rev-vdW-DF2": -0.28, "HSE06": -0.08}], "agreement": {"margin": 0.03, "all methods": {"on_each_member's_sign": {"agree": 5, "disagree": 0}, "on_each_pair's_order": {"agree": 6, "disagree": 0, "too_close_to_tell": 4}}, "RPBE against r²SCAN+rVV10": {"on_each_member's_sign": {"agree": 5, "disagree": 0}, "on_each_pair's_order": {"agree": 6, "disagree": 0, "too_close_to_tell": 4}, "mean_difference": 0.092, "mean_absolute_difference_as_percent_of_the_mean_size": 26.6, "mean_absolute_difference_in_changes_between_members_as_percent_of_their_mean_size": 33.3}, "rev-vdW-DF2 against r²SCAN+rVV10": {"on_each_member's_sign": {"agree": 5, "disagree": 0}, "on_each_pair's_order": {"agree": 6, "disagree": 0, "too_close_to_tell": 4}, "mean_difference": -0.002, "mean_absolute_difference_as_percent_of_the_mean_size": 1.7, "mean_absolute_difference_in_changes_between_members_as_percent_of_their_mean_size": 16.7}, "HSE06 against r²SCAN+rVV10": {"on_each_member's_sign": {"agree": 5, "disagree": 0}, "on_each_pair's_order": {"agree": 6, "disagree": 0, "too_close_to_tell": 4}, "mean_difference": 0.192, "mean_absolute_difference_as_percent_of_the_mean_size": 55.5, "mean_absolute_difference_in_changes_between_members_as_percent_of_their_mean_size": 6.7}}}, {"quantity": "the rise of the vacuum level over the slab's inside, in eV", "methods_and_checks": ["r²SCAN+rVV10, on the lowest structures that a search on learned potentials and DFT's relaxations found. A mean or a change counts from the starting surface. RPBE, rev-vdW-DF2 and HSE06 are single points on the r²SCAN+rVV10 structures and lattice, and of those only rev-vdW-DF2 has dispersion. The cell keeps the untreated lattice, so a modified layer can be strained. Energies have no zero-point, thermal or spin–orbit terms, and none is a barrier. Against measurements, r²SCAN+rVV10 overbound atoms on metals by a mean 12% of their bonds (28% for halogens), where RPBE erred by 5%, and its shifts of levels were off by 38%. Both missed our marks. No binding energy was checked on a semiconductor."], "members": [{"member": "0.8 per nm², or 1/8 for each (1×1) cell of the unreconstructed face", "r²SCAN+rVV10": 0.3, "RPBE": 0.28, "rev-vdW-DF2": 0.28, "HSE06": 0.31}, {"member": "1.6 per nm², or 1/4 for each (1×1) cell of the unreconstructed face", "r²SCAN+rVV10": 0.59, "RPBE": 0.56, "rev-vdW-DF2": 0.57, "HSE06": 0.62}, {"member": "3.1 per nm², or 1/2 for each (1×1) cell of the unreconstructed face", "r²SCAN+rVV10": 1.19, "RPBE": 1.11, "rev-vdW-DF2": 1.13, "HSE06": 1.25}, {"member": "4.7 per nm², or 3/4 for each (1×1) cell of the unreconstructed face", "r²SCAN+rVV10": 1.8, "RPBE": 1.69, "rev-vdW-DF2": 1.72, "HSE06": 1.9}, {"member": "6.3 per nm², or 1 for each (1×1) cell of the unreconstructed face", "r²SCAN+rVV10": 2.41, "RPBE": 2.25, "rev-vdW-DF2": 2.31, "HSE06": 2.55}], "agreement": {"margin": 0.03, "all methods": {"on_each_member's_sign": {"agree": 5, "disagree": 0}, "on_each_pair's_order": {"agree": 10, "disagree": 0}}, "RPBE against r²SCAN+rVV10": {"on_each_member's_sign": {"agree": 5, "disagree": 0}, "on_each_pair's_order": {"agree": 10, "disagree": 0}, "mean_difference": -0.08, "mean_absolute_difference_as_percent_of_the_mean_size": 6.4, "mean_absolute_difference_in_changes_between_members_as_percent_of_their_mean_size": 6.6}, "rev-vdW-DF2 against r²SCAN+rVV10": {"on_each_member's_sign": {"agree": 5, "disagree": 0}, "on_each_pair's_order": {"agree": 10, "disagree": 0}, "mean_difference": -0.056, "mean_absolute_difference_as_percent_of_the_mean_size": 4.5, "mean_absolute_difference_in_changes_between_members_as_percent_of_their_mean_size": 4.1}, "HSE06 against r²SCAN+rVV10": {"on_each_member's_sign": {"agree": 5, "disagree": 0}, "on_each_pair's_order": {"agree": 10, "disagree": 0}, "mean_difference": 0.068, "mean_absolute_difference_as_percent_of_the_mean_size": 5.4, "mean_absolute_difference_in_changes_between_members_as_percent_of_their_mean_size": 6.1}}}, {"quantity": "the energy to take off GeF(g), in eV", "methods_and_checks": ["r²SCAN+rVV10. Each value is one local removal from the lowest structure that a search found, with ligands from within 5 Å. What stays behind was only relaxed, so a value is an upper bound, and can jump by several eV between members with the atom that was within reach and how well its hole heals. All the methods share those structures, so their agreement doesn't make such a jump a trend in etching. None has been checked against a measurement. RPBE, rev-vdW-DF2 and HSE06 are single points on the r²SCAN+rVV10 structures and lattice, and of those only rev-vdW-DF2 has dispersion. The cell keeps the untreated lattice, so a modified layer can be strained. Energies have no zero-point, thermal or spin–orbit terms, and none is a barrier."], "members": [{"member": "0.8 per nm², or 1/8 for each (1×1) cell of the unreconstructed face", "note": "Bonds cut: 3 Ge–Ge. It had 1 of its 1 ligand already. With the rest in its lowest known form it would be 4.84 eV in r²SCAN+rVV10.", "r²SCAN+rVV10": 5.04, "RPBE": 3.73, "rev-vdW-DF2": 4.28, "HSE06": 4.86}, {"member": "1.6 per nm², or 1/4 for each (1×1) cell of the unreconstructed face", "note": "Bonds cut: 3 Ge–Ge. It had 1 of its 1 ligand already.", "r²SCAN+rVV10": 5.01, "RPBE": 3.69, "rev-vdW-DF2": 4.25, "HSE06": 4.83}, {"member": "3.1 per nm², or 1/2 for each (1×1) cell of the unreconstructed face", "note": "Bonds cut: 3 Ge–Ge. It had 1 of its 1 ligand already.", "r²SCAN+rVV10": 4.97, "RPBE": 3.63, "rev-vdW-DF2": 4.19, "HSE06": 4.78}, {"member": "4.7 per nm², or 3/4 for each (1×1) cell of the unreconstructed face", "note": "Bonds cut: 3 Ge–Ge. It had 1 of its 1 ligand already.", "r²SCAN+rVV10": 4.45, "RPBE": 3.18, "rev-vdW-DF2": 3.61, "HSE06": 4.33}, {"member": "6.3 per nm², or 1 for each (1×1) cell of the unreconstructed face", "note": "Bonds cut: 3 Ge–Ge. It had 1 of its 1 ligand already.", "r²SCAN+rVV10": 4.34, "RPBE": 3.07, "rev-vdW-DF2": 3.49, "HSE06": 4.21}], "agreement": {"margin": 0.03, "all methods": {"on_each_member's_sign": {"agree": 5, "disagree": 0}, "on_each_pair's_order": {"agree": 9, "disagree": 0, "too_close_to_tell": 1}}, "RPBE against r²SCAN+rVV10": {"on_each_member's_sign": {"agree": 5, "disagree": 0}, "on_each_pair's_order": {"agree": 9, "disagree": 0, "too_close_to_tell": 1}, "mean_difference": -1.3, "mean_absolute_difference_as_percent_of_the_mean_size": 27.3, "mean_absolute_difference_in_changes_between_members_as_percent_of_their_mean_size": 9.7}, "rev-vdW-DF2 against r²SCAN+rVV10": {"on_each_member's_sign": {"agree": 5, "disagree": 0}, "on_each_pair's_order": {"agree": 9, "disagree": 0, "too_close_to_tell": 1}, "mean_difference": -0.798, "mean_absolute_difference_as_percent_of_the_mean_size": 16.8, "mean_absolute_difference_in_changes_between_members_as_percent_of_their_mean_size": 13.3}, "HSE06 against r²SCAN+rVV10": {"on_each_member's_sign": {"agree": 5, "disagree": 0}, "on_each_pair's_order": {"agree": 9, "disagree": 0, "too_close_to_tell": 1}, "mean_difference": -0.16, "mean_absolute_difference_as_percent_of_the_mean_size": 3.4, "mean_absolute_difference_in_changes_between_members_as_percent_of_their_mean_size": 9.7}}}, {"quantity": "the mean energy of H(surface) + HF(g) → F(surface) + H₂(g), with the RPA, in eV", "methods_and_checks": ["r²SCAN+rVV10, as for the other mean energy. The RPA is exact exchange and the random-phase approximation's correlation on PBEsol's orbitals, in the DFT code, as single points without spin on the r²SCAN+rVV10 structures, and rSE adds renormalised single excitations. The slabs have one shifted k-point, or 2×2 where that needed a large correction, and 10 Å or more of vacuum, and the response a cutoff of 200 eV, with the DFT code's own corrections for the mesh and that cutoff. A 2×2 mesh moved three such energies by at most 2%, and six with large corrections by 1 to 22% (about 0.02 eV at most). 400 eV moved three on Si(100) by about 1%. These values haven't been checked against measurements."], "members": [{"member": "0.8 per nm², or 1/8 for each (1×1) cell of the unreconstructed face", "r²SCAN+rVV10": -0.39, "RPA": -0.35, "RPA+rSE": -0.59}, {"member": "1.6 per nm², or 1/4 for each (1×1) cell of the unreconstructed face", "r²SCAN+rVV10": -0.39, "RPA": -0.34, "RPA+rSE": -0.59}, {"member": "3.1 per nm², or 1/2 for each (1×1) cell of the unreconstructed face", "r²SCAN+rVV10": -0.36, "RPA": -0.31, "RPA+rSE": -0.56}, {"member": "4.7 per nm², or 3/4 for each (1×1) cell of the unreconstructed face", "r²SCAN+rVV10": -0.31, "RPA": -0.26, "RPA+rSE": -0.52}, {"member": "6.3 per nm², or 1 for each (1×1) cell of the unreconstructed face", "r²SCAN+rVV10": -0.28, "RPA": -0.21, "RPA+rSE": -0.48}], "agreement": {"margin": 0.03, "all methods": {"on_each_member's_sign": {"agree": 5, "disagree": 0}, "on_each_pair's_order": {"agree": 6, "disagree": 0, "too_close_to_tell": 4}}, "RPA against r²SCAN+rVV10": {"on_each_member's_sign": {"agree": 5, "disagree": 0}, "on_each_pair's_order": {"agree": 6, "disagree": 0, "too_close_to_tell": 4}, "mean_difference": 0.052, "mean_absolute_difference_as_percent_of_the_mean_size": 15.0, "mean_absolute_difference_in_changes_between_members_as_percent_of_their_mean_size": 20.0}, "RPA+rSE against r²SCAN+rVV10": {"on_each_member's_sign": {"agree": 5, "disagree": 0}, "on_each_pair's_order": {"agree": 6, "disagree": 0, "too_close_to_tell": 4}, "mean_difference": -0.202, "mean_absolute_difference_as_percent_of_the_mean_size": 58.4, "mean_absolute_difference_in_changes_between_members_as_percent_of_their_mean_size": 6.7}}}, {"quantity": "the energy to take off GeF₂(g), in eV", "methods_and_checks": ["r²SCAN+rVV10. Each value is one local removal from the lowest structure that a search found, with ligands from within 5 Å. What stays behind was only relaxed, so a value is an upper bound, and can jump by several eV between members with the atom that was within reach and how well its hole heals. All the methods share those structures, so their agreement doesn't make such a jump a trend in etching. None has been checked against a measurement. RPBE, rev-vdW-DF2 and HSE06 are single points on the r²SCAN+rVV10 structures and lattice, and of those only rev-vdW-DF2 has dispersion. The cell keeps the untreated lattice, so a modified layer can be strained. Energies have no zero-point, thermal or spin–orbit terms, and none is a barrier."], "members": [{"member": "1.6 per nm², or 1/4 for each (1×1) cell of the unreconstructed face", "note": "Bonds cut: 3 Ge–Ge, 1 Ge–H and 2 Ge–F. It had none of its 2 ligands, and took 2 from other atoms. With the rest in its lowest known form it would be 3.45 eV in r²SCAN+rVV10.", "r²SCAN+rVV10": 4.08, "RPBE": 2.76, "rev-vdW-DF2": 3.29, "HSE06": 3.85}, {"member": "3.1 per nm², or 1/2 for each (1×1) cell of the unreconstructed face", "note": "Bonds cut: 3 Ge–Ge, 1 Ge–H and 2 Ge–F. It had none of its 2 ligands, and took 2 from other atoms. With the rest in its lowest known form it would be 3.48 eV in r²SCAN+rVV10. Its own record lists a doubt.", "r²SCAN+rVV10": 3.85, "RPBE": 2.58, "rev-vdW-DF2": 3.02, "HSE06": 3.61}, {"member": "4.7 per nm², or 3/4 for each (1×1) cell of the unreconstructed face", "note": "Bonds cut: 3 Ge–Ge and 1 Ge–F. It had 1 of its 2 ligands, and took 1 from other atoms.", "r²SCAN+rVV10": 3.12, "RPBE": 1.53, "rev-vdW-DF2": 2.04, "HSE06": 2.82}, {"member": "6.3 per nm², or 1 for each (1×1) cell of the unreconstructed face", "note": "Bonds cut: 3 Ge–Ge and 1 Ge–F. It had 1 of its 2 ligands, and took 1 from other atoms.", "r²SCAN+rVV10": 2.93, "RPBE": 1.34, "rev-vdW-DF2": 1.84, "HSE06": 2.62}], "agreement": {"margin": 0.03, "all methods": {"on_each_member's_sign": {"agree": 4, "disagree": 0}, "on_each_pair's_order": {"agree": 6, "disagree": 0}}, "RPBE against r²SCAN+rVV10": {"on_each_member's_sign": {"agree": 4, "disagree": 0}, "on_each_pair's_order": {"agree": 6, "disagree": 0}, "mean_difference": -1.44, "mean_absolute_difference_as_percent_of_the_mean_size": 41.3, "mean_absolute_difference_in_changes_between_members_as_percent_of_their_mean_size": 29.4}, "rev-vdW-DF2 against r²SCAN+rVV10": {"on_each_member's_sign": {"agree": 4, "disagree": 0}, "on_each_pair's_order": {"agree": 6, "disagree": 0}, "mean_difference": -0.948, "mean_absolute_difference_as_percent_of_the_mean_size": 27.1, "mean_absolute_difference_in_changes_between_members_as_percent_of_their_mean_size": 27.5}, "HSE06 against r²SCAN+rVV10": {"on_each_member's_sign": {"agree": 4, "disagree": 0}, "on_each_pair's_order": {"agree": 6, "disagree": 0}, "mean_difference": -0.27, "mean_absolute_difference_as_percent_of_the_mean_size": 7.7, "mean_absolute_difference_in_changes_between_members_as_percent_of_their_mean_size": 7.2}}}, {"quantity": "the energy to take off GeF₄(g), in eV", "methods_and_checks": ["r²SCAN+rVV10. Each value is one local removal from the lowest structure that a search found, with ligands from within 5 Å. What stays behind was only relaxed, so a value is an upper bound, and can jump by several eV between members with the atom that was within reach and how well its hole heals. All the methods share those structures, so their agreement doesn't make such a jump a trend in etching. None has been checked against a measurement. RPBE, rev-vdW-DF2 and HSE06 are single points on the r²SCAN+rVV10 structures and lattice, and of those only rev-vdW-DF2 has dispersion. The cell keeps the untreated lattice, so a modified layer can be strained. Energies have no zero-point, thermal or spin–orbit terms, and none is a barrier."], "members": [{"member": "4.7 per nm², or 3/4 for each (1×1) cell of the unreconstructed face", "note": "Bonds cut: 3 Ge–Ge and 3 Ge–F. It had 1 of its 4 ligands, and took 3 from other atoms.", "r²SCAN+rVV10": 3.87, "RPBE": 2.49, "rev-vdW-DF2": 3.04, "HSE06": 3.49}, {"member": "6.3 per nm², or 1 for each (1×1) cell of the unreconstructed face", "note": "Bonds cut: 3 Ge–Ge and 3 Ge–F. It had 1 of its 4 ligands, and took 3 from other atoms. With the rest in its lowest known form it would be 3.64 eV in r²SCAN+rVV10.", "r²SCAN+rVV10": 3.77, "RPBE": 2.51, "rev-vdW-DF2": 2.97, "HSE06": 3.36}], "agreement": {"margin": 0.03, "all methods": {"on_each_member's_sign": {"agree": 2, "disagree": 0}, "on_each_pair's_order": {"agree": 0, "disagree": 0, "too_close_to_tell": 1}}, "RPBE against r²SCAN+rVV10": {"on_each_member's_sign": {"agree": 2, "disagree": 0}, "on_each_pair's_order": {"agree": 0, "disagree": 0, "too_close_to_tell": 1}, "mean_difference": -1.32, "mean_absolute_difference_as_percent_of_the_mean_size": 34.6, "mean_absolute_difference_in_changes_between_members_as_percent_of_their_mean_size": 120.0}, "rev-vdW-DF2 against r²SCAN+rVV10": {"on_each_member's_sign": {"agree": 2, "disagree": 0}, "on_each_pair's_order": {"agree": 1, "disagree": 0}, "mean_difference": -0.815, "mean_absolute_difference_as_percent_of_the_mean_size": 21.3, "mean_absolute_difference_in_changes_between_members_as_percent_of_their_mean_size": 30.0}, "HSE06 against r²SCAN+rVV10": {"on_each_member's_sign": {"agree": 2, "disagree": 0}, "on_each_pair's_order": {"agree": 1, "disagree": 0}, "mean_difference": -0.395, "mean_absolute_difference_as_percent_of_the_mean_size": 10.3, "mean_absolute_difference_in_changes_between_members_as_percent_of_their_mean_size": 30.0}}}]}